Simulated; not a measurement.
{"formula": "NbTe2", "space_group": "C2/m", "property": "vacancy", "of": {"defect": "Nb vacancy", "site": ["Nb", "4i", 0.362, 0, 0.7106], "charge": 0}, "method": {"name": "r²SCAN+rVV10 supercell, relaxed in a fixed cell", "program": "dft", "known_error": "In 25 pure metals the vacancy's energy was 0.3 eV from the measured one on average and up to 1.1 eV off; no alloy or metallic compound was checked, and of magnetic compounds only two oxides, whose O vacancies were 0.3 and 0.9 eV too high."}, "notes": ["It is in a supercell of 54 atoms that repeats every 11.0 Å.", "In the compound the chemical potential of Nb is at most its element's, and wherever it is lower, the vacancy costs less by as much.", "An element's sites are numbered in the order in which the structure lists them.", "The values leave out spin–orbit coupling."], "structure": {"cell": {"a": 14.75, "b": 3.677, "c": 9.444, "beta": 110.59}, "sites": [["Nb", "2a", 0, 0, 0], ["Nb", "4i", 0.362, 0, 0.7106], ["Te", "4i", 0.004, 0, 0.3067], ["Te", "4i", 0.2956, 0, 0.381], ["Te", "4i", 0.3516, 0, 0.9874]], "relaxed_in": "r²SCAN+rVV10", "starting_structure": "a measured one from the Crystallography Open Database"}, "values": {"formation_energy_with_its_atom_put_in_its_element_eV": 3.11, "the_same_with_no_atom_moved_eV": 3.57, "element_as": "bcc Nb (space group Im-3m)", "change_of_net_moment_muB": 0.0}, "ground_state": {"method": "r²SCAN+rVV10", "program": "dft", "energy_above_hull_meV_per_atom": 0, "magnetic_order": "none"}, "notes_on_the_results": {"notes": ["Of the sites that DFT relaxed, the cheapest is Nb2.", "Relaxing moves the nearest atoms: 6 Te by up to 0.39 Å inwards. The distances that shorten by 0.4 Å or more, to under 3.6 Å, are 2 Te–Te from 3.52 to 3.08 Å.", "A learned potential (PET-OMat) gave DFT its first guesses. It also pushed the atoms around this vacancy to look for other minima, and the lowest that it reached in that way led DFT to the same energy as another starting structure. From the undistorted crystal, DFT reached the same energy. Also relaxed: Nb1, 0.15 eV higher (its largest move is Te's 0.07 Å)."]}, "run_times": {"this_property": ["The learned potential PET-OMat, relaxations of a supercell with a vacancy (53 atoms, 2 defect positions): 45 s on 16 vCPUs (Intel Xeon).", "r²SCAN+rVV10 relaxation in a fixed cell, 5 runs (12 k-points): from 41 s (53 atoms, 6 steps) to 1.7 min (53 atoms, 10 steps) on 16 vCPUs (AMD EPYC), summing to 6.2 min.", "r²SCAN+rVV10 single point, 13 runs: from 24 s (53 atoms, 12 k-points) to 2.6 min (53 atoms, 108 k-points) on 16 vCPUs (AMD EPYC), summing to 16 min.", "r²SCAN+rVV10 single point (9 atoms, 72 k-points): 27 s on 4 vCPUs (AMD EPYC).", "Together these used 6.1 vCPU-hours.", "Its runs, timed or not, include those on the perfect crystal, but not any shared ones behind its element's energy."]}}